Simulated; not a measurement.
{"formula": "La3UO6Cl3", "space_group": "P6_3/m", "property": "electric field gradients and quadrupole couplings", "method": {"name": "r²SCAN", "program": "dft", "known_error": "In our tests on 74 crystals, 83 quadrupole couplings of various elements lay typically 10% from the measured ones, and within 25% four times in five, though small ones can be far off."}, "notes": ["The gradients are for atoms at rest. Vzz is the tensor's principal value of largest size. A coupling is the size of eQVzz/h, for the isotope's tabulated quadrupole moment Q (Stone, IAEA, INDC(NDS)-0833, 2021). The gradients are calculated with harder PAW data than usual, which can change the gradients at elements other than U by about a tenth.", "Spin–orbit coupling is left out, which can move the gradients at and beside U. In our tests it moved some heavy elements' by next to nothing, and Bi's in Bi₂Se₃ by over half.", "The remaining notes are on the crystal's structure and ground state.", "Where empty 5f levels set the gap, that in r²SCAN can be far narrower than a hybrid functional's, and we haven't tested it against measurement.", "With spin–orbit coupling a gap in r²SCAN is usually too narrow, so it needn't be nearer the real one than the gap without."], "structure": {"cell": {"a": 9.564, "c": 5.632}, "sites": [["La", "6h", 0.405, 0.0898, 0.25], ["U", "2c", "1/3", "2/3", 0.25], ["O", "12i", 0.1531, 0.5193, 0.0095], ["Cl", "6h", 0.0578, 0.8075, 0.25]], "relaxed_in": "r²SCAN", "starting_structure": "a calculated one from the Materials Project"}, "values": {"sites": {"La": {"Vzz_1e21_V_per_m2": -3.09, "asymmetry": 0.54, "isotope": "139La", "quadrupole_coupling_size_MHz": 15.4, "highest_NQR_line_MHz": 3.19}, "U": {"Vzz_1e21_V_per_m2": -105, "asymmetry": 0.0, "Vzz_axis": "along c"}, "O": {"Vzz_1e21_V_per_m2": 1.12, "asymmetry": 0.04, "isotope": "17O", "quadrupole_coupling_size_MHz": 0.694, "highest_NQR_line_MHz": 0.208}, "Cl": {"Vzz_1e21_V_per_m2": -2.2, "asymmetry": 0.68, "isotope": "35Cl", "quadrupole_coupling_size_MHz": 4.34, "highest_NQR_line_MHz": 2.33}}}, "ground_state": {"method": "r²SCAN", "program": "dft", "energy_above_hull_meV_per_atom": 0, "magnetic_order": "none"}, "run_times": {"this_property": ["r²SCAN single point with electric field gradients (26 atoms, 112 k-points, 800 eV cutoff): 20 s on 16 vCPUs (AMD EPYC)."]}}